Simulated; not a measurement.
{"formula": "Ba2Sr3GaAl5", "space_group": "P-6m2", "property": "magnetic moments under pressure", "method": {"name": "r²SCAN, from cells of slightly less and more volume with the shape and atoms relaxed, at 0 K", "program": "dft", "known_error": "In our tests of r²SCAN on three strongly magnetic metals, the net moment's fall with pressure was within 12% of the measured one in two of them, but three times too small in YFe₂, and in 29 crystals whose d ln m/d ln V was 1 or more, another meta-GGA found no magnetic order in half, and typically differed by a factor of two in the rest."}, "caution": "The crystal's structure or ground state is in some doubt; see the notes after the results.", "structure": {"cell": {"a": 5.89, "c": 10.946}, "sites": [["Ba", "2g", 0, 0, 0.1954], ["Sr", "1c", "1/3", "2/3", 0], ["Sr", "2i", "2/3", "1/3", 0.3265], ["Ga", "1e", "2/3", "1/3", 0], ["Al", "2h", "1/3", "2/3", 0.3134], ["Al", "3k", 0.1596, 0.8404, 0.5]], "relaxed_in": "r²SCAN", "starting_structure": "a calculated one from the Open Quantum Materials Database"}, "values": {"log_moment_slope_with_log_volume": null, "hydrostatic_bulk_modulus_GPa": 33.2}, "ground_state": {"method": "r²SCAN", "program": "dft", "energy_above_hull_meV_per_atom": 21, "magnetic_order": "ferromagnetic", "kind_of_order_is_decided_in_this_method": false}, "notes_on_the_results": {"notes": ["With 2% less and more volume (steps of 0.02 in ln V), and the shape and atoms relaxed, in the same magnetic order, the pressure changes by +0.69 and −0.64 GPa, which is a bulk modulus of 33.2 GPa. Each 1% of volume changes a by 0.32% and c by 0.36%.", "The moments are too weak for a slope, at 0.026 μB per atom. From the squeezed cell to the stretched one, the integral of the spin density's size is 0.018, 0.026 and 0.033 μB per atom.", "The remaining notes are on the crystal's structure and ground state.", "The magnetic order is undecided, since the lowest states are too close to rank with confidence. DFT often gives a metal weak moments that the real one lacks, so this one's may not be real."]}, "run_times": {"this_property": ["r²SCAN relaxation in a fixed cell, 5 runs (11 atoms, 405 k-points, spin-polarised): from 24 s (3 steps) to 81 s (4 steps) on 16 vCPUs, summing to 3.7 min."]}}